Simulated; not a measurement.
{"formula": "TlAsSe2", "space_group": "P2_1/c", "property": "relaxed structure and ground state", "method": {"name": "r²SCAN+D4", "program": "dft", "in_general": "The crystal is relaxed with density functional theory in a plane-wave PAW code, using r²SCAN+D4, with spin. That is r²SCAN, a meta-GGA functional, with the D4 correction for dispersion forces. DFT starts from a learned potential's guess (PET-MAD or PET-OMat) where that lies near the starting structure, and from the starting structure too where the guess goes far. A few collinear magnetic orders are tried wherever a moment survives, and the relaxation keeps the starting symmetry unless such an order lowers it. All this is at 0 K, for perfectly ordered crystals, without zero-point energy, spin–orbit coupling or a Hubbard U. D4 adds an attraction between pairs of atoms, whose strength goes by their elements, their numbers of neighbours and their estimated charges, and a term for triples. For many elements the pairs' strength can change abruptly with the number of neighbours, which put steps of up to 40 meV per atom in the energies of their measured crystals as we scaled the cells. Such steps turned up with Be, Na, Mg, K, Ca, Cr, Mn, Fe, Co, Ni, Rb, Sr, Tc, Ru, Pd, In, Sn, Cs, Ba, Eu, Re, Os, Tl and Pb, though seldom with some of them. Smaller ones, of up to about 7 meV per atom, also turned up with some of the other elements, most often Mo and W.", "caveats": ["Spin–orbit coupling, which is left out, may narrow this gap. In our tests on 202 insulators with thallium, pooled over methods from PBE and r²SCAN to hybrids and G₀W₀, it took 0.15 eV off the gap in the median, and up to 1.0."]}, "notes": ["The dispersion term of r²SCAN+D4 can change abruptly with an atom's number of neighbours. As we scaled measured crystals' cells, this put steps of up to 13 meV per atom in the energies of some with Tl. We didn't check this crystal or its elements' references for such a step. One could make its cell and energy wrong."], "values": {"volume_Å3_per_atom": 28.47, "density_g_per_cm3": 6.38, "formation_energy_eV_per_atom": -0.294, "band_gap_eV": 1.28, "least_direct_gap_eV": 1.28, "magnetic_order": "none"}, "structure": {"cell": {"a": 6.343, "b": 23.992, "c": 12.508, "beta": 106.84}, "sites": [["Tl", "4e", 0.0602, 0.1796, 0.2815], ["Tl", "4e", 0.1444, 0.5642, 0.6015], ["Tl", "4e", 0.1527, 0.0782, 0.6201], ["Tl", "4e", 0.3277, 0.1718, 0.9981], ["As", "4e", 0.215, 0.7104, 0.0011], ["As", "4e", 0.3611, 0.6871, 0.743], ["As", "4e", 0.3983, 0.5531, 0.3518], ["As", "4e", 0.4268, 0.0555, 0.3977], ["Se", "4e", -0.0049, 0.6869, 0.7556], ["Se", "4e", 0.1468, 0.6939, 0.4725], ["Se", "4e", 0.2324, 0.0627, 0.1669], ["Se", "4e", 0.2263, 0.5631, 0.1475], ["Se", "4e", 0.3377, 0.0433, 0.8687], ["Se", "4e", 0.3485, 0.5421, 0.8893], ["Se", "4e", 0.4477, 0.194, 0.5546], ["Se", "4e", 0.431, 0.7162, 0.2078]], "relaxed_in": "r²SCAN+D4", "starting_structure": "a measured one from the Crystallography Open Database", "before_relaxation": {"space_group": "P2_1/c", "cell": {"a": 6.243, "b": 23.633, "c": 12.356, "beta": 106.66}, "sites": [["Tl", "4e", 0.0498, 0.1782, 0.2779], ["Tl", "4e", 0.1452, 0.5642, 0.6038], ["Tl", "4e", 0.152, 0.0743, 0.6166], ["Tl", "4e", 0.3366, 0.1716, 0.9951], ["As", "4e", 0.2152, 0.7027, 0.0051], ["As", "4e", 0.3765, 0.6894, 0.7474], ["As", "4e", 0.4101, 0.554, 0.3598], ["As", "4e", 0.4202, 0.0562, 0.3914], ["Se", "4e", 0.0105, 0.6903, 0.7627], ["Se", "4e", 0.1473, 0.6957, 0.4812], ["Se", "4e", 0.2256, 0.065, 0.1639], ["Se", "4e", 0.2292, 0.5674, 0.1479], ["Se", "4e", 0.3398, 0.0442, 0.8714], ["Se", "4e", 0.345, 0.5416, 0.885], ["Se", "4e", 0.4364, 0.1938, 0.5487], ["Se", "4e", 0.4432, 0.7148, 0.2196]]}}, "measured": ["Measured at an unlisted temperature: a = 6.243 Å, b = 23.633 Å, c = 12.356 Å and β = 106.66° (Wacker and Kutoglu, Zeitschrift für Kristallographie - New Crystal Structures, 2003; COD 8100311). The relaxed volume is 4.3% larger. In the measured cell, the relaxed fractional coordinates put every atom within 0.19 Å of its measured place."], "notes_on_the_results": {"notes": ["Relaxed TlAsSe₂: space group P2_1/c, 64 atoms in the primitive cell, 28.47 Å³ per atom, 6.38 g/cm³", "Neighbours: Tl1 and Tl3 have 7 Se at 3.09 to 3.60 Å. Tl2 has 7 Se at 3.16 to 3.78 Å and 1 As at 3.51 Å [2 more As at 3.92 to 3.96 Å]. Tl4 has 7 Se at 3.18 to 3.71 Å [1 more Se at 4.30 Å]. As1 has 3 Se (1 at 2.35, 1 at 2.47 and 1 at 2.55 Å) [AsSe₃ trigonal pyramid]. As2 has 3 Se (1 at 2.37, 1 at 2.43 and 1 at 2.48 Å) and 1 Tl at 3.51 Å. As3 has 3 Se (1 at 2.36, 1 at 2.43 and 1 at 2.48 Å) [AsSe₃ trigonal pyramid]. As4 has 4 Se at 2.39 to 2.80 Å. Se1 has 1 As at 2.37 Å and 4 Tl (3 at 3.24 to 3.31 and 1 at 3.78 Å). Se2 and Se5 have 1 As at 2.35 to 2.36 Å and 4 Tl at 3.09 to 3.51 Å. Se3 has 2 As at 2.43 and 2.80 Å (87° apart) and 4 Tl at 3.16 to 3.52 Å. Se4, Se6 and Se7 have 2 As at 2.39 to 2.65 Å (92 to 95° apart) and 3 Tl at 3.26 to 3.60 Å. Se8 has 2 As at 2.43 and 2.55 Å (99° apart) and 3 Tl (1 at 3.28, 1 at 3.31 and 1 at 3.71 Å). The shortest Tl–Tl distance is 3.88 Å.", "DFT ends in this structure both from the starting structure and from a learned potential's guess.", "Formation energy: −0.294 eV per atom, from hcp Tl (space group P6_3/mmc), grey As (space group R-3m) and trigonal Se (space group P3_121).", "Magnetism: no moments survive from a start with parallel spins.", "Band gap (r²SCAN+D4): 1.28 eV, direct, at a point near k = (0.5, 0.27, 0). Spin–orbit coupling, which is left out, may narrow this gap. In our tests on 202 insulators with thallium, pooled over methods from PBE and r²SCAN to hybrids and G₀W₀, it took 0.15 eV off the gap in the median, and up to 1.0. Here k is in the reciprocal axes of the conventional cell."]}, "run_times": {"this_calculation": ["The learned potential PET-MAD, first guess at the structure, which DFT may not use (64 atoms): 17 s on 4 vCPUs (Intel Xeon).", "r²SCAN+D4 single point, 2 runs (64 atoms, 8 k-points, spin-polarised): 66 s to 4.0 min each on 16 vCPUs.", "r²SCAN+D4 relaxation, 4 runs (64 atoms): from 85 s (6 k-points, 6 steps) to 3.5 min (24 k-points, 8 steps) on 16 vCPUs, summing to 10 min.", "r²SCAN+D4 single point with band energies, 3 runs (64 atoms, 8 k-points): from 89 s (bands at 25 k-points) to 2.5 min (bands at 55 k-points) on 16 vCPUs, summing to 6.1 min.", "Together these used 5.7 vCPU-hours."]}}